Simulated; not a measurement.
{"formula": "Ba2Ti6O11N2", "space_group": "Cm", "property": "Pockels effect", "method": {"name": "r²SCAN perturbation theory for χ⁽²⁾, the Raman tensors, the Born charges and the vibrations at Γ, in a clamped cell at 0 K and at low optical frequency", "program": "The DFT code, with our own scripts for combining those by Veithen, Gonze and Ghosez's formula", "known_error": "In our tests on ten bulk crystals with gaps over 1.5 eV in r²SCAN, a main entry was typically 16% from the measured one and 0.6 to 1.3 times it, but three or four times off against films of AlN and GaN, and other entries were rougher."}, "notes": ["r is in Voigt's notation, with x along a, y along b and z normal to both. Symmetry gives the entries that aren't listed, and all change sign in the inverted crystal.", "Each largest value is over all polarisations of the light and directions of the field. The field's sense, which isn't given, is the one that makes r positive, and its parts' signs follow that.", "A field E changes the refractive index n by −n³rE/2.", "The electrons' and the ions' parts are given for the six largest entries only.", "The remaining notes are on the crystal's structure and ground state.", "The gap in r²SCAN is typically 20 to 30% too narrow, by our tests."], "structure": {"cell": {"a": 15.221, "b": 3.918, "c": 9.153, "beta": 98.54}, "sites": [["Ba", "2a", 0, 0, 0], ["Ba", "2a", 0.1007, 0, 0.5428], ["Ti", "2a", 0.3035, 0, 0.9874], ["Ti", "2a", 0.3852, 0, 0.3248], ["Ti", "2a", 0.4328, 0, 0.6761], ["Ti", "2a", 0.6764, 0, 0.8675], ["Ti", "2a", 0.7252, 0, 0.1939], ["Ti", "2a", 0.7892, 0, 0.532], ["O", "2a", 0.2544, 0, 0.1976], ["O", "2a", 0.3127, 0, 0.5251], ["O", "2a", 0.3874, 0, 0.8526], ["O", "2a", 0.427, 0, 0.1545], ["O", "2a", 0.4799, 0, 0.4708], ["O", "2a", 0.5491, 0, 0.7625], ["O", "2a", 0.6231, 0, 0.0645], ["O", "2a", 0.687, 0, 0.3836], ["O", "2a", 0.7191, 0, 0.6717], ["O", "2a", 0.8534, 0, 0.3375], ["O", "2a", 0.9146, 0, 0.6504], ["N", "2a", 0.19, 0, 0.8693], ["N", "2a", 0.79, 0, 0.0114]], "relaxed_in": "r²SCAN", "starting_structure": "a calculated one from the Materials Project"}, "values": {"largest_r_pm_per_V": 6.48, "largest_n3r_pm_per_V": 76.1, "largest_n3r_over_the_permittivity_along_the_field_pm_per_V": 2.06, "of_the_largest_r": {"light_polarised": "at θ = 50° from z and φ = 180° from x", "field": "at θ = 13° from z and φ = 180° from x", "electrons_part_pm_per_V": -0.11, "ions_part_pm_per_V": 6.59, "clamped_permittivity_along_the_field": 43.1, "vibrations_that_give_most": [{"frequency_cm-1": 255, "part_pm_per_V": 2.74, "kinetic_energy": "61% on O, 27% on Ti and 12% on N"}, {"frequency_cm-1": 225, "part_pm_per_V": 1.43, "kinetic_energy": "66% on Ti and 30% on O"}]}, "of_the_largest_n3r": {"light_polarised": "at θ = 39° from z and φ = 180° from x", "field": "at θ = 15° from z and φ = 180° from x", "refractive_index": 2.289, "r_pm_per_V": 6.34, "electrons_part_pm_per_V": -0.1, "ions_part_pm_per_V": 6.44, "vibrations_that_give_most": [{"frequency_cm-1": 255, "part_pm_per_V": 2.59, "kinetic_energy": "61% on O, 27% on Ti and 12% on N"}, {"frequency_cm-1": 225, "part_pm_per_V": 1.36, "kinetic_energy": "66% on Ti and 30% on O"}]}, "of_the_largest_n3r_over_the_permittivity": {"light_polarised": "at θ = 35° from z and φ = 180° from x", "field": "at θ = 51° from z and φ = 180° from x", "refractive_index": 2.301, "r_pm_per_V": 5.09, "electrons_part_pm_per_V": -0.09, "ions_part_pm_per_V": 5.17, "clamped_permittivity_along_the_field": 30.1, "vibrations_that_give_most": [{"frequency_cm-1": 255, "part_pm_per_V": 1.43, "kinetic_energy": "61% on O, 27% on Ti and 12% on N"}, {"frequency_cm-1": 235, "part_pm_per_V": 0.82, "kinetic_energy": "76% on O and 23% on Ti"}]}, "r_pm_per_V": {"r13": 5.18, "r33": 4.09, "r62": -2.66, "r51": 1.79, "r53": -1.62, "r11": 0.92, "r23": 0.89, "r21": -0.75, "r31": -0.49, "r42": 0.17}, "electrons_parts_pm_per_V": {"r13": -0.25, "r33": -0.13, "r62": 0.01, "r51": -0.21, "r53": -0.09, "r11": -0.31}, "ions_parts_pm_per_V": {"r13": 5.43, "r33": 4.23, "r62": -2.67, "r51": 2.0, "r53": -1.53, "r11": 1.23}, "refractive_indices_for_light_polarised": {"at θ = 82° from z and φ = 180° from x": 2.214, "at θ = 8° from z and φ = 0° from x": 2.392, "along b": 2.59}}, "ground_state": {"method": "r²SCAN", "program": "dft", "energy_above_hull_meV_per_atom": 17, "magnetic_order": "none"}, "notes_on_the_results": {"notes": ["The electrons' response keeps r²SCAN's own gap, which is about 2.2 eV on its k-mesh, though a mesh can miss the band edges. The cell is clamped, as above its acoustic resonances, so the part that a piezoelectric strain adds is left out."]}, "run_times": {"this_property": ["r²SCAN DFPT Raman tensors and χ⁽²⁾ with their ground state (21 atoms, 36 k-points, 135-point k-mesh for the density and further k-points of its own for the field's response): 17 min on 16 vCPUs (Intel Xeon).", "r²SCAN DFPT Γ-point phonons, permittivity and Born charges with their ground state (21 atoms, 60 k-points, further k-points of its own for the field's response): 3.6 min on 16 vCPUs (Intel Xeon).", "Together these used 5.6 vCPU-hours."]}}